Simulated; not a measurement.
{"formula": "NbRhIn", "space_group": "Immm", "property": "relaxed structure and formation energy", "method": {"name": "r²SCAN", "program": "dft", "known_error": "On alloys and other crystals with few anions or none in our tests, it missed measured formation enthalpies by 0.05 eV per atom and volumes by 1.5% on average. Its competing phases and elements may have used any of our builds. Put on one zero, their energies agreed within 0.13 meV per atom in nine of ten, but about one magnetic run in fifty ended in another state."}, "notes": ["A learned potential took the relaxation's first steps, and DFT finished it. No distortion of lower symmetry was looked for, except any that an order of spins or orbitals brings, so the crystal may be unstable against one.", "The hull is built from a list of measured and predicted phases of these elements, in the same method. Most of those were relaxed by a learned potential and then loosely by DFT, which in a few left the potential's cell as it was.", "In our tests the cohesive energies of 22 transition metals missed by 0.4 eV per atom on average, and a compound carries its elements' errors in proportion.", "The states at the Fermi level are averaged over about 0.1 eV.", "The formation energy is relative to bcc Nb, fcc Rh and tetragonal In.", "Our list of phases has no other structure of this formula, so none was compared."], "structure": {"cell": {"a": 4.493, "b": 5.397, "c": 8.482}, "sites": [["Nb", "4g", 0, 0.2624, 0], ["Rh", "4i", 0, 0, 0.3425], ["In", "4j", 0.5, 0, 0.1736]], "relaxed_in": "r²SCAN", "before_relaxation": {"source": "a calculated one from the Alexandria database", "space_group": "Immm", "cell": {"a": 4.536, "b": 5.447, "c": 8.521}, "sites": [["Nb", "4g", 0, 0.2607, 0], ["Rh", "4i", 0, 0, 0.3417], ["In", "4j", 0.5, 0, 0.1735]]}}, "values": {"formation_energy_eV_per_atom": -0.353, "energy_above_hull_meV_per_atom": 58, "cohesive_energy_eV_per_atom": 5.11, "band_gap_eV": 0.0, "states_at_fermi_level_per_eV_per_atom": 0.39, "unenhanced_sommerfeld_coefficient_mJ_per_K2_per_mol_of_atoms": 0.93, "density_g_per_cm3": 10.03, "volume_Å3_per_atom": 17.14, "magnetic_order": "none", "dimensions_of_bonding": 3, "is_polar": false, "nearest_neighbours_Å": {"Nb–Nb": 2.56, "Rh–In": 2.66}, "neighbours": {"Nb": "2 Nb at 2.56 and 2.83 Å, 6 Rh (4 at 2.91 and 2 at 3.23 Å) and 6 In (4 at 3.04 and 2 at 3.05 Å)", "Rh": "4 In (2 at 2.66 and 2 at 2.70 Å), 1 Rh at 2.67 Å and 6 Nb (4 at 2.91 and 2 at 3.23 Å)", "In": "4 Rh (2 at 2.66 and 2 at 2.70 Å), 1 In at 2.95 Å and 6 Nb (4 at 3.04 and 2 at 3.05 Å)"}, "lowest_mixture_of_other_formulas": [{"formula": "RhIn3", "space_group": "P4_2/mnm", "share_of_atoms": 0.333, "formation_energy_eV_per_atom": -0.392, "structure_is_from": "the Materials Project"}, {"formula": "Nb3Rh", "space_group": "Pm-3n", "share_of_atoms": 0.333, "formation_energy_eV_per_atom": -0.315, "structure_is_from": "the Materials Project"}, {"formula": "Rh2NbIn", "space_group": "I4/mmm", "share_of_atoms": 0.333, "formation_energy_eV_per_atom": -0.525, "structure_is_from": "OQMD"}], "energy_above_that_mixture_meV_per_atom": 58}, "notes_on_the_results": {"notes": ["No lower state came from starting with parallel or opposed spins."]}, "run_times": {"relaxation_and_ground_state": ["The learned potential PET-MAD, first guess at the structure, which DFT may not use (6 atoms): 7 s on 4 vCPUs (Intel Xeon).", "r²SCAN single point, 9 runs: from 11 s (6 atoms, 864 k-points) to 46 s (12 atoms, 192 k-points, spin-polarised, light settings) on 4 vCPUs, summing to 3.4 min.", "r²SCAN single point, 2 runs (12 atoms, 192 k-points, spin-polarised, light settings): 10 to 11 s each on 16 vCPUs (Intel Xeon).", "r²SCAN relaxation (6 atoms, 432 k-points, 5 steps): 13 s on 4 vCPUs (Intel Xeon).", "r²SCAN single point with band energies (6 atoms, 480 k-points, bands at 313 k-points): 11 s on 16 vCPUs (Intel Xeon).", "Together these used 23 vCPU-minutes."]}}